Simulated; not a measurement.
{"formula": "C2H12F6N2Si", "space_group": "Pnnm", "property": "band gap", "method": {"name": "HSE06, without phonons or spin–orbit coupling, but for the values that name the coupling", "program": "dft", "known_error": "In our tests on crystals of molecules or rare-gas atoms, HSE06's gap was 2 to 4.6 eV narrower than our G₀W₀'s and 3.8 narrower than one measured band gap, though 0.3 above one edge of absorption."}, "notes": ["Coordinates of k are in the reciprocal axes of the conventional cell."], "values": {"band_gap_eV": 9.29, "gap_type": "indirect", "valence_top_at": "zone-boundary point k = (0.5, 0, 0.5)", "conduction_bottom_at": "Γ", "least_direct_gap_eV": 9.38, "least_direct_gap_at": "Γ", "band_gap_with_spin_orbit_eV": 9.29}, "structure": {"cell": {"a": 7.005, "b": 9.361, "c": 6.04}, "sites": [["N", "4g", 0.3409, 0.2971, 0], ["H", "4g", 0.2159, 0.2398, 0], ["H", "4g", 0.3618, 0.7321, 0], ["H", "8h", 0.0054, 0.3645, 0.3532], ["H", "8h", 0.1595, 0.8635, 0.3642], ["Si", "2a", 0, 0, 0], ["C", "4g", 0.4896, 0.7978, 0], ["F", "4g", 0.0354, 0.8206, 0], ["F", "8h", 0.1689, 0.0203, 0.1985]], "relaxed_in": "r²SCAN+rVV10", "starting_structure": "a calculated one from the Materials Project"}, "ground_state": {"method": "r²SCAN+rVV10", "program": "dft", "energy_above_hull_meV_per_atom": 49, "band_gap_eV": 7.81, "magnetic_order": "none"}, "notes_on_the_results": {"notes": ["Spin–orbit coupling doesn't change the gap in r²SCAN on this structure, and so is taken not to change HSE06's."]}, "run_times": {"this_property": ["HSE06 single point with band energies (46 atoms, 18 k-points, bands at 6 k-points): 21 s on 16 vCPUs (AMD EPYC).", "r²SCAN single point (46 atoms, 24 k-points): 13 s on 4 vCPUs (AMD EPYC).", "r²SCAN single point (46 atoms, 96 k-points): 10 s on 16 vCPUs (AMD EPYC).", "r²SCAN single point with band energies, 2 runs (46 atoms, 24 k-points): 8 s (bands at 26 k-points) and 12 s (bands at 53 k-points) on 16 vCPUs (AMD EPYC).", "r²SCAN+SOC single point with band energies (46 atoms, 24 k-points, with a search for the band edges over many further k-points): 17 s on 16 vCPUs (AMD EPYC).", "Together these used 19 vCPU-minutes.", "Of these, the runs added for a study of the band edges with spin–orbit coupling (methods run: r²SCAN, r²SCAN+SOC) used 13 vCPU-minutes.", "A calculation may also rest on runs that weren't added for it."]}}